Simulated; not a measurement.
{"formula": "NbCr2", "space_group": "Fd-3m", "property": "the elastic constants, and the bulk, shear and Young's moduli", "method": {"name": "small strains, starting from the crystal as relaxed in PBE", "program": "our DFT code", "run_in": "PBE", "as_run": ["Our DFT code strained the relaxed crystal, in PBE."], "in_general": "The cell is strained slightly along each independent direction, its atoms are relaxed, and the elastic constants are read from the stresses, in the ground state's own method and magnetic order. The moduli are Hill's means for a dense polycrystal at 0 K. They say how a perfect crystal gives at first, and nothing of when it yields or breaks. Our DFT code, VASP or ABINIT gives the forces and stresses, and our own scripts fit the constants to them. Outside our DFT code they also relax the atoms, and they correct VASP's stress for its cutoff."}, "notes": ["Our DFT code strained the relaxed crystal, in PBE."], "structure": {"origin_choice": 2, "cell": {"a": 6.946}, "sites": [["Nb", "8a", 0.125, 0.125, 0.125], ["Cr", "16d", 0.5, 0.5, 0.5]], "relaxed_in": "PBE", "starting_structure": "a measured one from the Crystallography Open Database"}, "values": {"bulk_modulus_in_GPa": 229, "shear_modulus_in_GPa": 64, "Young's_modulus_in_GPa": 174}, "notes_on_the_results": {"notes": ["Elastic constants in GPa (atoms relaxed under strains of about 2%): C₁₁ = 303, C₁₂ = 191, C₄₄ = 69.3.", "A polycrystal, by Hill's mean: bulk modulus 229 GPa, shear modulus 63.5 GPa, Young's modulus 174 GPa, Poisson's ratio 0.37."]}, "run_times": {"this_calculation": ["Our DFT code, PBE relaxation in a fixed cell for the elastic constants, 2 runs (6 atoms, 14×14×14 k-mesh, 3 steps): 11 to 22 s each on 16 vCPUs."]}}